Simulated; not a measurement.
{"fragment": "CH2CH2I", "formula": "C2H4I", "covered_by": "hfac*, 2 in the cell, or 1.3 a nm²", "abbreviations": {"hfac": "hexafluoroacetylacetonate, C5HO2F6"}, "face": "Ru(0001)", "about": "Part of a network of reactions for the thermal atomic layer deposition of Ru on itself. The slab was cut from the crystal at rev-vdW-DF2's lattice (a = 2.711, c = 4.276 Å), and is 6.4 Å thick, with its lowest 50% of atoms held. In rev-vdW-DF2's tests of this slab with Cl, CO and an adatom, a finer k-mesh than the energies' moved an energy of adsorption by up to 0.01 eV (0.5%), a wider cell (where the site was the same) by 0.01 eV (0.6%), and more held layers by 0.07 eV (3.3%), where the percentages are of those energies' mean size.", "method": "Plane-wave PAW DFT in our DFT code. rev-vdW-DF2 made the structures and vibrations, from starts that learned potentials proposed, and r²SCAN+rVV10, optB88-vdW and RPBE are single points on those structures. optB88-vdW is close kin to rev-vdW-DF2, so their agreement shows little. RPBE has no dispersion, so it binds large fragments too weakly, to the slab and to each other. A star marks what is adsorbed. Energies are electronic, with no zero-point energy unless they say so. PET-MAD ran with D3 dispersion. The slab is Ru100, with its lowest 50 atoms held, in a cell of 1.59 nm² by 25 Å, with a dipole correction. Its k-mesh is 2×2 shifted for structures and 3×3 shifted for energies, which are extrapolated from a Gaussian smearing of 0.2 eV. Each energy had a search for lower electronic states. rev-vdW-DF2's also tested for a magnet, and the other methods have spin only where it found one. In a bond or a structure the slab's atoms are marked (s) and the layer's (l), and z is from the slab's highest atom under the layer alone. Atoms count as bonded within 1.22 times the sum of their covalent radii plus 0.1 Å, and hollows of different stacking aren't told apart. The layer's copies are spectators, and whatever the equation names is added to them. Every structure has that same count, which stay whole on the slab but are arranged anew, and its energy is taken against the layer alone, as its own search arranged it, which needn't be the lowest way. What is added can squeeze the spectators into the rest of a small cell, which can cost more than on a wide face at this coverage. Only a metal atom that is added, bare or in a complex, may bond to spectators, and not if one of its ligands is their like. Any other bond to one counts as another species, and so as another step. Whether such a layer would form, or last at a process's temperature, isn't tested here.", "the_layer_alone_in_rev-vdW-DF2": {"copies_by_their_bonds": {"C to 1 Ru (×2); C to 2 Ru; O to 2 Ru (×2)": 2}}, "known_errors": ["Against 9 binding energies of H, O and small molecules on Ru, Rh and Ir, derived from measurements, the mean absolute error was 0.33 eV (29% of the mean size) in rev-vdW-DF2, 0.49 (43%) in r²SCAN+rVV10, 0.33 (29%) in optB88-vdW and 0.29 (25%) in RPBE. In rev-vdW-DF2, all of them were too strong. RPBE's error is mostly that of NH₃ and two alkanes, which it binds too weakly or not at all. In rev-vdW-DF2, 7 differences between them of over 0.2 eV (0.61 on average) were 25% off, and 100% had the right sign. So rev-vdW-DF2 missed our pass mark (0.2 eV and 25%, with differences under 50% off and 85% right in sign). Trends between faces are barely tested. No measured case had a halogen, a precursor or a large ligand, or was on Mo or a compound.", "That check is of clean faces. Among spectators only two values were checked, water's binding among O on Ru and CO's barrier to burning among O on Rh (with 0.44 of a layer, against the measured 0.5), and the mean absolute error was 0.18 eV (20% of the mean size) in rev-vdW-DF2, 0.33 (37%) in r²SCAN+rVV10, 0.18 (21%) in optB88-vdW and 0.27 (30%) in RPBE. These are too few for a pass.", "A lower arrangement may exist. A fragment that is no step's reactant has seldom had such a start.", "Of 161 random states and tops on covered faces, a search twice as long from another seed found one lower by over 0.1 eV for 29 (18%), by 1.12 eV at most, and only a higher one for 25. It found one for 1 of the 2 that had none.", "In 14 random cases with no spin in the narrower cells, VASP's r²SCAN+rVV10 gave the saddles' heights over their two ends within 0.008 eV of this program's on average (1.0% of their mean size), and 0.04 eV at worst."], "search": "The learned potential PET-MAD relaxed 69 starts, and then 48 changes to the lowest. Some were set aside, as it broke up (23 starts). Another learned potential relaxed the lowest again. DFT relaxed 4 of the proposed structures.", "outcome": "No minimum was found in which it and the layer both stay whole, with no bond between them that would count as another species. In rev-vdW-DF2 the lowest of the starts that broke gave C2H4* + I*.", "run_times": ["a search for a fragment's layers with the learned potential PET-MAD (212 atoms): 6,185 s on 16 vCPUs (AMD EPYC).", "anneals by molecular dynamics, and relaxations with a learned potential, and not DFT (128 atoms): 89 s on one shared H100.", "relaxations with a learned potential, and not DFT, 2 runs (128 to 135 atoms): 1 to 2 s each on one shared H100.", "rev-vdW-DF2 relaxation of a slab in our DFT code, 8 runs (128 to 135 atoms): 179 to 869 s each on 16 vCPUs (AMD EPYC, Intel Xeon).", "a run of our DFT code that needed more memory (128 atoms): 363 s on 16 vCPUs (AMD EPYC).", "rev-vdW-DF2 single point on a slab in our DFT code, with a search for lower electronic states (128 atoms): 447 s on 32 vCPUs (AMD EPYC).", "a search for a fragment's poses with the learned potential PET-MAD (107 atoms): 1,117 s on 16 vCPUs (AMD EPYC).", "a search for a fragment's poses among spectators with the learned potential PET-MAD (135 atoms): 749 s on 16 vCPUs (AMD EPYC).", "rev-vdW-DF2 single point on a slab in our DFT code, with a search for lower electronic states, 2 runs (128 atoms): 69 to 893 s each on 16 vCPUs (AMD EPYC).", "r²SCAN+rVV10 single point on a slab in our DFT code, with a search for lower electronic states (128 atoms): 574 s on 16 vCPUs (Intel Xeon).", "optB88-vdW single point on a slab in our DFT code, with a search for lower electronic states (128 atoms): 141 s on 16 vCPUs (AMD EPYC).", "RPBE single point on a slab in our DFT code, with a search for lower electronic states (128 atoms): 119 s on 16 vCPUs (AMD EPYC)."]}